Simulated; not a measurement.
{"formula": "UV2O6", "space_group": "P4_2/mnm", "property": "effective masses", "method": {"name": "r²SCAN+U without spin–orbit coupling or phonons, as the bare bands' conductivity masses, averaged over each edge's carriers at 300 K", "program": "The DFT code and BoltzTraP2 26.3.1"}, "notes": ["A carrier's mass is the harmonic mean over directions.", "The distance to the next band is the least at one k-point, among the states within 0.1 eV of the edge.", "A density-of-states mass is that of one band with both spins which would hold as many carriers.", "The moments are held in their order, which a real crystal may have lost at 300 K. Another order, even of nearly the same energy, can halve or double a heavy mass.", "Values are capped at 50 mₑ. A heavier mass is only rough, and the interpolation's noise can make it far too light.", "These masses can depend strongly on the U, and with the same U two codes differed by a quarter in one of our tests. Real carriers in such a crystal may hop as small polarons, which are left out.", "In reality an actinide's 5f bands are much changed by spin–orbit coupling and by correlation, which are left out, so the figures for any edge that is made of them are only a rough guide.", "Coordinates of k are in the reciprocal axes of the conventional cell.", "The remaining notes are on the crystal's structure and ground state.", "The ground state's moments on uranium are the spins alone, without the orbital moments that spin–orbit coupling brings. The real moments on uranium, and their order, may be quite different, or they may vanish.", "In our tests on oxides, the gap in r²SCAN with a U missed measured ones by 0.5 eV on average, and was about as often too wide as too narrow.", "r²SCAN+U can choose the wrong magnetic order, or give one to a crystal that really has none."], "caution": "Some of these results are doubtful; see the notes after them.", "values": {"electron_mass_mₑ": 37, "electron_masses_by_direction_mₑ": {"in the ab plane": 27, "along c": "over 50"}, "electron_density_of_states_mass_mₑ": 16, "effective_density_of_conduction_states_at_300_K_per_cm3": 1.6e+21, "conduction_bottom_at": "M", "distance_to_the_next_conduction_band_of_its_spin_eV": 0.0, "distance_to_the_conduction_bottom_of_the_other_spin_eV": 0.27, "hole_mass_mₑ": 3.5, "hole_masses_by_direction_mₑ": {"in the ab plane": 3.7, "along c": 3.2}, "hole_density_of_states_mass_mₑ": 5.7, "effective_density_of_valence_states_at_300_K_per_cm3": 3.5e+20, "valence_top_at": "near k = (0.23, 0.23, 0)", "distance_to_the_next_valence_band_of_its_spin_eV": 0.0, "distance_to_the_valence_top_of_the_other_spin_eV": 1.77}, "structure": {"cell": {"a": 4.694, "c": 9.488}, "sites": [["U", "2a", 0, 0, 0], ["V", "4e", 0, 0, 0.3314], ["O", "4f", 0.3108, 0.3108, 0], ["O", "8j", 0.2976, 0.2976, 0.3278]], "relaxed_in": "r²SCAN+U (U = 1 eV on uranium and 1 eV on V)", "starting_structure": "a calculated one from the Alexandria database"}, "ground_state": {"method": "r²SCAN+U", "program": "dft", "energy_above_hull_meV_per_atom": 52, "magnetic_order": "ferromagnetic"}, "notes_on_the_results": {"notes": ["Electrons, whose edge lies at M: 27.2 mₑ in the ab plane and 140 along c, with a harmonic mean of 37.2. Their density-of-states mass, that of one band with both spins which would hold as many carriers as all their valleys do, is 15.9 mₑ. Two bands of one spin meet at the edge, to within 5 meV. The other spin's edge lies about 0.27 eV higher.", "The gap of these bands, 0.56 eV, is well under HSE06's, 1.81, so their edges may be other states than the real ones, or have other shapes.", "The real crystal may be a metal, without these band edges.", "The remaining notes are on the crystal's structure and ground state.", "Another structure of this formula, one from the Materials Project in space group P-1, lies 44 meV per atom below the crystal.", "The gap depends on the magnetic order: on the k-points of the final runs in r²SCAN+U, an order with opposed spins at +14.7 meV per V has a gap about 0.3 eV wider than the given order's."], "on_the_method": {"known_error": "We have no test on magnets or on bands as narrow as its electrons' and holes', whose masses depend strongly on the functional and the U, and whose real carriers often hop as small polarons."}}, "run_times": {"this_property": ["r²SCAN+U single point with band energies, 5 runs (18 atoms, 192 k-points, spin-polarised): from 19 s (bands at 40 k-points) to 97 s (bands at 320 k-points) on 16 vCPUs (Intel Xeon), summing to 5.5 min.", "r²SCAN+U single point with band energies (18 atoms, 192 k-points, bands at 2 k-points, spin-polarised): 74 s on 4 vCPUs (Intel Xeon).", "BoltzTraP2, band interpolation and Boltzmann transport (18 atoms, 14 bands, 361 irreducible k-points): 8 s on 4 vCPUs (Intel Xeon).", "Together these used 93 vCPU-minutes."]}}